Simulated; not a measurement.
{"formula": "CaGa2P2", "space_group": "P6_3/mmc", "property": "orbital make-up of the electronic states", "method": {"name": "r²SCAN, with Löwdin's projections of the states", "program": "our DFT code", "known_error": "In our tests on 61 crystals, our DFT code and VASP agreed within 0.05 eV on a centre and 1 point on a share nine times in ten, but another choice of orbitals often changes a share by 10 to 60% of itself, and typically moves a centre by 0.1 eV, or by 0.3 for an early metal's d and 0.7 for a metal's p."}, "notes": ["Our DFT code projects the states on free atoms' orbitals, made orthogonal by Löwdin's method, and our own script averages over energy, so counts and shares are approximate.", "A shell's centre is the mean energy of the middle 80% of its filled states, over all its element's atoms, and its marks are the means around their 10% and 90% points. Its count includes its share of the bonds, so a formally empty shell has one too.", "Energies are from the valence-band top, and states are counted down to −17 eV. A shell may have gaps between its marks, so its centre is a mean and needn't be a level. Weight in a distant band can pull a mark far out, and the centre too.", "The shares of the highest filled and the lowest empty state are means over any states that are degenerate with them. Those within 0.3 eV can differ, since a flatter band nearby can outweigh that state.", "The rest of the states lies in shells that aren't named, such as most elements' outer s, or in no orbital, as between the atoms. Most metals' empty p shells aren't projected on, so their neighbours' counts and shares take in part of that weight.", "The empty d shell of Ca is projected on for the shares, and not for the counts.", "The d shell of Ca is wide enough to take in part of the neighbours' states, so its weight in the filled states can be too high."], "caution": "The crystal's structure or ground state is in some doubt; see the notes after the results.", "values": {"filled_shells": {"Ga 4s": {"electrons_per_atom": 1.1, "centre_eV": -7.74, "lower_mark_eV": -12.3, "upper_mark_eV": -3.6}, "Ga 4p": {"electrons_per_atom": 1.9, "centre_eV": null, "lower_mark_eV": null, "upper_mark_eV": -2.1}, "P 3p": {"electrons_per_atom": 4.1, "centre_eV": -3.78, "lower_mark_eV": -7.0, "upper_mark_eV": -2.1}}, "shares_within_0.3_eV_of_the_valence_band_top_percent": {"P 3p": 66, "Ga 4p": 17, "Ga 4s": 8, "Ca 3d": 5, "the rest": 5}, "shares_within_0.3_eV_of_the_conduction_band_bottom_percent": {"Ca 3d": 38, "P 3p": 15, "Ga 4s": 14, "Ga 4p": 12, "the rest": 21}, "shares_of_the_highest_filled_state_percent": {"P 3p": 73, "Ga 4p": 16, "Ga 4s": 8, "the rest": 4}, "shares_of_the_lowest_empty_state_percent": {"Ca 3d": 42, "P 3p": 16, "Ga 4p": 12, "Ga 4s": 8, "the rest": 21}}, "structure": {"cell": {"a": 3.839, "c": 16.397}, "sites": [["Ca", "2a", 0, 0, 0], ["Ga", "4f", "1/3", "2/3", 0.1754], ["P", "4f", "1/3", "2/3", 0.6154]], "relaxed_in": "r²SCAN", "starting_structure": "a calculated one from the Materials Project"}, "ground_state": {"method": "r²SCAN", "program": "our DFT code", "energy_above_hull_meV_per_atom": 0, "magnetic_order": "none"}, "notes_on_the_results": {"notes": ["Part of Ga 4p lies far down, among the s bands, which pull its lower mark down to −11.7 eV, and can pull its centre too, which comes out at −5.24 eV, so neither is given as a value.", "The remaining notes are on the crystal's structure and ground state.", "In r²SCAN, a gap as narrow as this crystal's is often half the real one, or less."]}, "run_times": {"this_property": ["Our DFT code, r²SCAN single point with density of states, 2 runs (10 atoms, 243 k-points, 1,156-point k-mesh for the density of states): 6 to 14 s each on 16 vCPUs (AMD EPYC).", "Of these, the runs added for the analysis of the shells used 3.7 vCPU-minutes.", "Of these, the runs added for the analysis of the band edges used 96 vCPU-seconds."]}}